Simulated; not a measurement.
{"formula": "Rh2FeSn", "space_group": "I4/mmm", "property": "relaxed structure and ground state", "method": {"name": "r²SCAN", "program": "ABINIT 10.8.3", "in_general": "The crystal is relaxed with density functional theory in ABINIT, a plane-wave PAW code, using r²SCAN, a meta-GGA functional, with spin. DFT starts from a learned potential's guess (PET-MAD or PET-OMat) where that lies near the starting structure, and from the starting structure too where the guess goes far. A few collinear magnetic orders are tried wherever a moment survives, and the relaxation keeps the starting symmetry unless such an order lowers it. All this is at 0 K, for perfectly ordered crystals, without zero-point energy, spin–orbit coupling, a Hubbard U or long-range dispersion forces. ABINIT's PAW files are the JTH set, which was made with PBE.", "caveats": ["Grey tin, the reference for Sn, really lies about 0.02 eV per atom below white tin, the metal (Mehl et al., arXiv:2010.07168), and r²SCAN makes that 0.13. So a metal's formation energy can be about 0.1 eV too high for each Sn atom, as our fit to measured intermetallics also finds, with a wide scatter. That changes its energy above competing phases only as far as elemental Sn is one of those competing phases.", "In our tests r²SCAN made most magnetic metals' net moments too large, a few by over half. A weak moment can be several times too large, and even a large one may not be real.", "r²SCAN puts the magnetic metals Cr, Fe and Co too low in energy beside many of their compounds, so one that has been made can seem unstable, most of all where that element is among its competing phases. In our tests, the formation energies of CoSb, Co₂P, Zr₂Co, HfCo₂, FeGe, FeSi and Cr₃Si lay about 0.1 to 0.2 eV per atom above measured ones, but those of Pt's alloys with Cr or Fe (CrPt₃, FePt, FePt₃ and Fe₃Pt) lay about as far below."]}, "notes": ["r²SCAN puts the magnetic metals Cr, Fe and Co too low in energy beside many of their compounds, so one that has been made can seem unstable, most of all where that element is among its competing phases. In our tests, the formation energies of CoSb, Co₂P, Zr₂Co, HfCo₂, FeGe, FeSi and Cr₃Si lay about 0.1 to 0.2 eV per atom above measured ones, but those of Pt's alloys with Cr or Fe (CrPt₃, FePt, FePt₃ and Fe₃Pt) lay about as far below. Grey tin, the reference for Sn, really lies about 0.02 eV per atom below white tin, the metal (Mehl et al., arXiv:2010.07168), and r²SCAN makes that 0.13. So a metal's formation energy can be about 0.1 eV too high for each Sn atom, as our fit to measured intermetallics also finds, with a wide scatter. That changes its energy above competing phases only as far as elemental Sn is one of those competing phases.", "In our tests r²SCAN made most magnetic metals' net moments too large, a few by over half. A weak moment can be several times too large, and even a large one may not be real."], "structure": {"cell": {"a": 4.133, "c": 7.002}, "sites": [["Rh", "4d", 0, 0.5, 0.25], ["Fe", "2a", 0, 0, 0], ["Sn", "2b", 0, 0, 0.5]], "relaxed_in": "r²SCAN", "starting_structure": "a calculated one from the Materials Project", "before_relaxation": {"space_group": "I4/mmm", "cell": {"a": 4.131, "c": 7.022}, "sites": [["Rh", "4d", 0, 0.5, 0.25], ["Fe", "2a", 0, 0, 0], ["Sn", "2b", 0, 0, 0.5]]}}, "values": {"volume_Å3_per_atom": 14.95, "density_g_per_cm3": 10.56, "formation_energy_eV_per_atom": -0.38, "band_gap_eV": 0.0, "magnetic_order": "ferromagnetic", "net_spin_moment_μB_per_formula_unit": 4.12, "largest_atomic_spin_moment_μB": 3.38}, "notes_on_the_results": {"notes": ["Relaxed Rh₂FeSn: space group I4/mmm, 4 atoms in the primitive cell, 14.95 Å³ per atom, 10.56 g/cm³", "Neighbours: Rh has 4 Fe at 2.71 Å, 4 Sn at 2.71 Å and 4 Rh at 2.92 Å [cuboctahedron]. Fe has 8 Rh at 2.71 Å and 4 Sn at 2.92 Å [cuboctahedron]. Sn has 8 Rh at 2.71 Å and 4 Fe at 2.92 Å [cuboctahedron].", "Formation energy: −0.380 eV per atom, from fcc Rh (space group Fm-3m), ferromagnetic bcc Fe (space group Im-3m) and grey Sn (space group Fd-3m).", "Magnetism: ferromagnetic, with a net moment of 4.12 μB per formula unit (μ₀M = 0.804 T). The moments within atomic spheres, whose radii are about 0.4 of each atom's shortest bond and so grow with it, are Rh 0.43, Fe 3.38 μB.", "This is the lowest state found from ten collinear starts. On the structure relaxed from parallel spins, rougher runs with fewer k-points give the states these energies in meV per Fe, by the share of Fe–Fe pairs that are opposed: parallel, 0; none at 4.13 Å, half at 4.56 Å and all at 7.00 Å, +64; half at 4.13 Å, 1/4 at 4.56 Å and none at 7.00 Å, +84; all at 4.13 Å, half at 4.56 Å and all at 7.00 Å, +106. With each relaxed and with the full k-points, the best other state of short period (all at 4.13 Å, half at 4.56 Å and none at 7.00 Å) lies 131 meV per Fe higher. An order that turns over less often, as with two layers up and two down, or unevenly, as with one spin in four, lies closer to parallel spins, at +64 meV per Fe in the rougher runs, but isn't counted as the best other state. At least one more order whose period is longer than the shortest in its direction lies closer too, and isn't counted either. The list leaves out further states, from +135 up.", "Band gap (r²SCAN): none, so it is a metal. The density of states at the Fermi level, averaged over about 0.1 eV, is 0.26 per eV per atom. Its spin polarisation is 7%, in favour of the minority spin."]}, "run_times": {"this_calculation": ["ABINIT, r²SCAN single point, 25 runs: from 61 s (4 atoms, 432 k-points, light settings) to 5.4 h (16 atoms, 128 k-points, spin-polarised, light settings) on 16 vCPUs, summing to 16 h.", "The learned potential PET-OMat, finite-difference Hessian to precondition DFT's relaxation, 8 runs: from 8 s (4 atoms) to 13 s (8 atoms) on 4 vCPUs (AMD EPYC), summing to 81 s.", "ABINIT, r²SCAN relaxation, 8 runs: from 3.5 min (4 atoms, 7×7×7 k-mesh, spin-polarised, 1 step) to 27 min (8 atoms, 392 k-points, spin-polarised, 2 steps) on 16 vCPUs, summing to 1.9 h.", "ABINIT, r²SCAN single point, unfinished (16 atoms, 128 k-points, spin-polarised, light settings): 8.0 h on 16 vCPUs (AMD EPYC).", "ABINIT, r²SCAN single point with band energies (4 atoms, 2,025 k-points, bands at 199 k-points, spin-polarised): 12 min on 16 vCPUs (AMD EPYC).", "Together these used 418 vCPU-hours."]}}